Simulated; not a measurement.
{"subject": "Diffusion of one Cu adatom on Cu(100)", "series": ["Adatoms on Cu(100), in which the adatom changes", "Cu adatoms on metals' fcc (100) faces, in which the substrate's metal changes", "Metals' own adatoms on metals' fcc (100) faces, in which the metal changes"], "substrate": "The cell has Cu₈₀ and one adatom, in 10.07 × 10.07 Å at 90°, and is 22.6 Å high. It was cut from the fcc crystal (a = 3.561 Å in r²SCAN+rVV10), with close-packed rows along x, and its lowest 32 atoms are held. The clean slab was relaxed in each semilocal method, also from one random shake, which found nothing lower by over 0.02 eV. No other reconstruction was tried, whatever the real face does.", "method": {"r²SCAN+rVV10": "Plane-wave PAW in the DFT code, with a cutoff of 450 eV (the middle of a smooth one), 3 × 3 k-points centred on Γ, Gaussian smearing of 0.15 eV extrapolated to zero, and a dipole correction. Sites and saddles were run without spin, unless a test of each found a lower magnetic state. Each site and saddle is converged to 0.03 eV/Å on DFT's own forces, and each saddle's DFT curvature along its path is negative or nearly zero, unless a doubt says otherwise. Forces had an SCF tolerance of 1e-6 eV an atom, which is looser than the default. Each energy had the default, and the program's search for lower electronic states.", "PBEsol": "Converged in the same way at its own lattice constant (+0.1%), with a cutoff of 420 eV. Its points began at r²SCAN+rVV10's, and it had no search of its own for other sites or paths.", "RPBE": "Converged in the same way at its own lattice constant (+3.2%), with a cutoff of 420 eV. Its points began at r²SCAN+rVV10's, and it had no search of its own for other sites or paths.", "search": "The learned potential PET-MAD-S v1.6.0 and then PET-OMAD-S v1.0.0, corrected to this case's 11 r²SCAN+rVV10 points, proposed the structures. From 5 unlike places it found 1 site and traced 1 path between sites, and 2 exchanges with one surface atom, of which DFT followed the lowest if it came within about 0.6 eV of the hops. Every energy here is DFT's, but which sites a saddle joins, and the stability of each point in other directions, rest on that corrected potential.", "left_out": "The energies have no zero-point or thermal part, and no spin–orbit coupling. The cell is neutral, and the surface has no defects but those named."}, "known_errors": ["Against 87 measured barriers on flat faces, mostly of metals, r²SCAN+rVV10's median error is 26% (0.08 eV), more often too high than too low, which misses our mark of 20%. Between cases that share an adatom or a substrate and differ by over 0.1 eV, it has the right order in 169 of 186 pairs, with a mean error of 47% of the mean difference. The measurements have errors too, and those of different laboratories sometimes differ severalfold. On the 67 that all three have, the median errors are 25% in r²SCAN+rVV10, 26% in PBEsol and 19% in RPBE.", "Against 26 measured adsorption energies of metal atoms, nearly all on metals, r²SCAN+rVV10's median error is 26% (0.53 eV; always guessing the measured median gives 15%), and it binds too strongly in 21. That misses our mark of 10%.", "A harder search from other starts, begun on another potential, was made for 24 random cases of this sort. It changed none of 31 barriers by over 0.03 eV, and 2 more had a value in only one of the searches. Rearranged structures are only met by chance, and it met one over 0.1 eV below the usual search's lowest in 1 of those cases. In one its lowest site was 1.6 eV (20%) higher.", "In 15 random cases on flat metals, two more layers with a finer k-mesh and more vacuum changed barriers by a mean of 0.01 eV (2% of their mean size) and at most 0.03 eV, and adsorption energies by a mean of 0.04 eV (1% or less of their mean size) and at most 0.14 eV. In 1 case the larger cell gave no barrier. In one more the two cells' lowest sites were unlike structures, 2.8 eV apart.", "In 11 random cases on flat metals, a wider cell changed barriers by a mean of 0.01 eV (3% of their mean size) and at most 0.07 eV, and adsorption energies by a mean of 0.04 eV (1% of their mean size) and at most 0.11 eV. In one more the two cells' lowest sites were unlike structures, 1.1 eV apart."], "meanings": "An adsorption energy is from the clean slab and the free atom, and is negative where the atom binds. A barrier for hopping is the highest saddle on the lowest route that was found from the adatom's lowest site to a copy of it, less that site's energy. A structure counts as rearranged, and not as a site, if an atom of the slab has left its place, or if the adatom lies over 2 Å below where it would touch the slab from above (by covalent radii). In an exchange the adatom takes a surface atom's place, and that atom becomes the adatom. Its barrier also counts from the lowest site.", "energies_eV": {"barrier for hopping, in the easiest direction": {"r²SCAN+rVV10": 0.624, "PBEsol": 0.63, "RPBE": 0.514}, "barrier for exchange with a surface atom": {"r²SCAN+rVV10": 0.918, "PBEsol": 0.918, "RPBE": 0.77}, "adsorption energy": {"r²SCAN+rVV10": -3.412, "PBEsol": -3.362, "RPBE": -2.49}}, "agreement_between_methods": ["The barrier for hopping spans 0.116 eV among these 3 methods, or 20% of their mean size.", "The adsorption energy spans 0.922 eV among these 3 methods, or 30% of their mean size.", "Of the easiest hop and exchange, the easiest hop is lower in r²SCAN+rVV10, PBEsol and RPBE.", "They agree on the sign of each energy that more than one of them gives."], "rates_per_second": {"about": "At 25, 100, 250 and 400 °C, for crossing one copy of that saddle from the site that its barrier counts from, by transition-state theory with no tunnelling or recrossing. Every method takes r²SCAN+rVV10's prefactors, which treat the adatom alone, on a held slab, as a quantum harmonic oscillator. The prefactors haven't been checked against measurements, and an error of 0.1 eV in a barrier changes a rate 49-fold at 25 °C and 5.6-fold at 400 °C.", "hopping, in the easiest direction": {"prefactor": "3.7e12, 3.7e12, 3.7e12, 3.7e12 (from vibrations of 3.8, 3.9 and 5.1 THz at the site, and 3.6 and 5.7 THz across the saddle)", "r²SCAN+rVV10": "1.1e2, 1.4e4, 3.6e6, 7.9e7", "PBEsol": "8.4e1, 1.2e4, 3.2e6, 7.1e7", "RPBE": "7.6e3, 4.2e5, 4.1e7, 5.2e8", "fastest_over_slowest": "91, 37, 13, 7.4"}, "exchange with a surface atom": {"prefactor": "3.7e12, 3.7e12, 3.7e12, 3.7e12 (assumed to be that for hopping in the easiest direction, so these rates may be tenfold off or more)", "r²SCAN+rVV10": "1.1e-3, 1.5e0, 5.3e3, 4.9e5", "PBEsol": "1.1e-3, 1.5e0, 5.3e3, 4.9e5", "RPBE": "3.6e-1, 1.5e2, 1.4e5, 6.3e6", "fastest_over_slowest": "3.2e2, 1.0e2, 27, 13"}}, "routes_in_r²SCAN+rVV10": {"barrier for hopping, in the easiest direction": "Routes of this height span the whole plane. On the corrected potential one of them has 1 move, of 2.5 Å, and advances by (0.0, 2.5) Å.", "barrier for exchange with a surface atom": "On the corrected potential the Cu atom that is pushed out ends 3.5 Å from where the adatom was."}, "sites_and_saddles_in_r²SCAN+rVV10": {"lowest site": {"place": "a fourfold hollow", "nearest_neighbours_A": "4 Cu at 2.38", "height_over_the_clean_slab's_outermost_atom_A": 1.57, "most_displaced_atom_of_the_slab": "Cu, by 0.04 Å", "adatom's_Bader_charge_e": -0.02, "adatom's_Hirshfeld_moment_muB": 0.0, "change_in_the_work_function_eV": -0.16, "atoms_around_the_adatom_A": "Cu 0.00 0.00 0.00; Cu 1.28 -1.28 -1.54; Cu -1.28 -1.28 -1.54; Cu -1.28 1.28 -1.54; Cu 1.28 1.28 -1.54; Cu 0.00 0.00 -3.31; Cu 0.00 -2.52 -3.30; Cu 2.52 0.00 -3.30; Cu -2.52 0.00 -3.30; Cu 0.00 2.52 -3.30"}, "saddle of the hop": {"energy_over_the_lowest_site_eV": 0.624, "place": "a bridge", "nearest_neighbours_A": "2 Cu at 2.28", "height_over_the_clean_slab's_outermost_atom_A": 1.82, "most_displaced_atom_of_the_slab": "Cu, by 0.07 Å", "adatom's_Bader_charge_e": 0.01, "adatom's_Hirshfeld_moment_muB": 0.0, "change_in_the_work_function_eV": -0.23, "adatom's_rough_share_of_the_motion_along_the_path": 0.94, "atoms_around_the_adatom_A": "Cu 0.00 0.00 0.00; Cu 1.30 0.00 -1.87; Cu -1.31 0.00 -1.87; Cu 1.25 2.48 -1.77; Cu 1.25 -2.49 -1.77; Cu -1.25 2.48 -1.77; Cu -1.25 -2.49 -1.77; Cu 0.00 1.27 -3.58; Cu 0.00 -1.27 -3.58"}, "saddle of the exchange": {"energy_over_the_lowest_site_eV": 0.918, "nearest_neighbours_A": "2 Cu at 2.27, 1 Cu at 2.28, 1 Cu at 2.50, 1 Cu at 2.60", "height_over_the_clean_slab's_outermost_atom_A": 0.9, "most_displaced_atom_of_the_slab": "Cu, by 1.45 Å, with its neighbours 2 Cu at 2.27, 1 Cu at 2.28, 1 Cu at 2.50, 1 Cu at 2.60 Å", "adatom's_Bader_charge_e": -0.05, "adatom's_Hirshfeld_moment_muB": 0.0, "change_in_the_work_function_eV": 0.05, "adatom's_rough_share_of_the_motion_along_the_path": 0.43, "atoms_around_the_adatom_A": "Cu 0.00 0.00 0.00; Cu -0.93 1.86 -0.91; Cu 1.86 -0.93 -0.91; Cu -1.61 -1.61 0.00; Cu 1.66 1.66 -0.86; Cu 0.40 0.40 -2.54; Cu -2.08 0.47 -2.60; Cu 0.47 -2.08 -2.60; Cu -0.69 -3.48 -0.91; Cu -3.48 -0.69 -0.91; Cu -2.02 -2.02 -2.53; Cu -3.39 1.77 -0.91; Cu 1.77 -3.39 -0.91; Cu 0.44 2.94 -2.64; Cu 2.94 0.44 -2.64"}}, "clean_surface": {"work_function_eV": {"r²SCAN+rVV10": 4.6, "PBEsol": 4.63, "RPBE": 4.31}, "top_layer's_d_band_centre_from_the_Fermi_level_eV": {"r²SCAN+rVV10": {"Cu": -2.51}}}, "free_atom": {"moment_muB": {"r²SCAN+rVV10": 1.0, "PBEsol": 1.0, "RPBE": 1.0}}, "run_times": ["r²SCAN+rVV10 relaxation of a bulk metal in the DFT code (1 atoms): 8 s on 8 vCPUs (AMD EPYC).", "r²SCAN+rVV10 relaxation of a clean slab (80 atoms): 375 s on 16 vCPUs (AMD EPYC).", "search for sites and paths on the learned potential PET-MAD-S v1.6.0 (81 atoms): 131 s on 8 vCPUs (AMD EPYC).", "r²SCAN+rVV10 single points that steer the search in the DFT code, 2 runs (81 atoms): 56 to 112 s each on 16 vCPUs (AMD EPYC).", "search for sites and paths on the learned potential PET-OMAD-S v1.0.0, corrected to the DFT points so far, 5 runs (81 atoms): 68 to 143 s each on 8 vCPUs (AMD EPYC, Intel Xeon).", "r²SCAN+rVV10 points that settle a minimum, and its search for lower states, in the DFT code (81 atoms): 324 s on 16 vCPUs (AMD EPYC).", "r²SCAN+rVV10 points that settle a saddle, and its search for lower states, in the DFT code, 2 runs (81 atoms): 374 to 423 s each on 16 vCPUs (AMD EPYC).", "r²SCAN+rVV10 single point of a clean slab, with the search for lower states, in the DFT code (80 atoms): 395 s on 16 vCPUs (AMD EPYC).", "r²SCAN+rVV10 states of a free atom in the DFT code (1 atoms): 31 s on 8 vCPUs (AMD EPYC).", "r²SCAN+rVV10 single points for the adatom's vibrations in the DFT code, 2 runs (81 atoms): 156 to 168 s each on 16 vCPUs (AMD EPYC).", "PBEsol relaxation of a bulk metal in the DFT code (1 atoms): 7 s on 8 vCPUs (AMD EPYC).", "PBEsol relaxation of a clean slab, 2 runs (80 atoms): 21 to 191 s each on 16 vCPUs (AMD EPYC).", "PBEsol single point of a clean slab, with the search for lower states, in the DFT code (80 atoms): 195 s on 16 vCPUs (AMD EPYC).", "PBEsol states of a free atom in the DFT code (1 atoms): 11 s on 8 vCPUs (AMD EPYC).", "PBEsol points that settle a minimum, and its search for lower states, in the DFT code (81 atoms): 188 s on 16 vCPUs (AMD EPYC).", "PBEsol points that settle a saddle, and its search for lower states, in the DFT code, 2 runs (81 atoms): 252 to 255 s each on 16 vCPUs (AMD EPYC).", "RPBE relaxation of a bulk metal in the DFT code (1 atoms): 6 s on 8 vCPUs (AMD EPYC).", "RPBE relaxation of a clean slab, 2 runs (80 atoms): 19 to 221 s each on 16 vCPUs (AMD EPYC).", "RPBE single point of a clean slab, with the search for lower states, in the DFT code (80 atoms): 235 s on 16 vCPUs (AMD EPYC).", "RPBE states of a free atom in the DFT code (1 atoms): 11 s on 8 vCPUs (AMD EPYC).", "RPBE points that settle a minimum, and its search for lower states, in the DFT code (81 atoms): 237 s on 16 vCPUs (AMD EPYC).", "RPBE points that settle a saddle, and its search for lower states, in the DFT code, 2 runs (81 atoms): 239 to 271 s each on 16 vCPUs (AMD EPYC)."]}